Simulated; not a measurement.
{"material": "amorphous SiO₂/largely crystalline HfO₂ with an oxide layer of 50% Dy and 50% Sn", "family": "dipole layers between amorphous silica and largely crystalline hafnia", "design": {"dopant": "Sn", "codopant": "Dy", "share": 50}, "added_cations_1e14_per_cm2": {"Dy": 3.63, "Sn": 3.63}, "method": "Learned potentials made this structure. NEP89 quenched the two films, and PET-MAD relaxed them, and then, with every mass set to 25 u, melted the middle of the stack at 5000 K, held it at 3200 K for 4.5 ps, cooled it to 1400 K in 9 ps and then to 100 K, and relaxed it. r²SCAN in our DFT code at 500 eV (PAW, Γ point, dipole correction) then relaxed it for up to 12 steps, towards 0.12 eV/Å. Atoms tagged 0 stayed where the potentials put them, and those tagged 2 moved as one body. The undoped stacks' and crystalline oxides' values were calculated beforehand in our DFT code, with the same PAW files. A threshold shift is the vacuum step of a blank, which is the same stack with a layer of HfO₂, less this stack's. The learned potential is poor for open 4f shells, so it melted Y in place of Dy, and only the DFT relaxation tells the two apart. There Dy is trivalent, with its 4f electrons held in the core, so their levels are left out of the gap.", "check_against_measurements": "This method missed its check: for six elements, differences between mean shifts were 0.32 V off, where 0.25 was allowed and predicting no change gives 0.44. That supports a large change's direction, and not its size. The other quantities are unchecked. Measured with Dy alone, in other stacks: about −0.25 V from a 1 nm cap, of which an unknown share reached the interface (Van Elshocht et al., Journal of Vacuum Science and Technology B 27, 209, 2009). No measured shift was compared for Sn.", "limits": "There is no silicon channel, gate metal or fixed charge, and the layer was put at the interface by hand. The potentials have no explicit long-range electrostatics. PET-MAD's energies favour large dipoles more than r²SCAN's do, so it probably exaggerates differences between layers. The slab's free faces can set its gap. The melt's height is fixed by an assumed volume for each oxide, which the added thickness mostly repeats.", "note": "This is one small glass. Its step scatters from glass to glass by 0.6 to 1.2 V, depending on the layer, so only the mean of many is a prediction. A state's shares are as our DFT code divides it among the atoms, and another division would give other shares.", "caution": "Some of these results are doubtful; see the notes after them.", "zero_of_the_shifts": "The blank only adds HfO₂ to HfO₂, which should shift nothing, yet its vacuum step lies 0.26 ± 0.05 V from that of the stack with no layer, for an unknown cause. So the zero of these shifts is unsure by about that much, and those from the blank were mostly more negative than the measured ones. This layer's mean shift is negative from the blank and positive from the stack with no layer, so the calculation doesn't show which way it moves a threshold.", "threshold_shift_of_all_cells_V": {"mean": -0.231, "standard_error": 0.069, "cells": 121, "mean_from_the_stack_with_no_layer": 0.03}, "r2SCAN": {"vacuum_step_hafnia_less_silica_eV": 0.003, "slab_gap_eV": 3.61, "highest_filled_state_shares": {"O": 0.95, "Si": 0.0, "Hf": 0.04, "Sn": 0.0, "Dy": 0.0}, "lowest_empty_state_shares": {"O": 0.62, "Si": 0.05, "Hf": 0.08, "Sn": 0.19, "Dy": 0.07}, "threshold_shift_V": -1.588, "largest_force_left_eV_per_angstrom": 0.069, "dopants": {"Dy": {"effective_coordination_number": 4.32, "oxygen_bond_angstrom": 2.201, "share_of_its_oxygens_on_Si": 0.5, "share_of_its_oxygens_on_Hf": 0.39}, "Sn": {"effective_coordination_number": 5.25, "oxygen_bond_angstrom": 2.035, "share_of_its_oxygens_on_Si": 0.16, "share_of_its_oxygens_on_Hf": 0.68}}, "Si_O_Si_bridges": 44, "oxygens_on_one_Si": 8, "O_O_bonds": 0}, "structure_from_the_learned_potentials": {"cell_angstrom": [10.5, 10.5, 29.0], "elements": "O O Si O O O O Si O O O Si O O O Si O Si Si O O O O O O O Si O Si Si O O O Si O O Si O Si O Si O O O O Si O O Si O Si O O O O Si O O Si O O Si Si O O Si Si O Si Si O O O Hf O Hf O Hf Hf Hf Hf Hf O O O O O Hf O O O O O O O Hf O Hf O Hf O Hf O O Hf O Hf O Hf O O O Hf O O O O Hf O O O O O Hf O Hf Hf O O O Hf O Hf O O O O Hf O Hf O O O O Sn O O O Dy O Dy O O O O Sn Dy Sn O Sn Dy O O O O O", "tags": "0111011001111001111101001101100101010000011001100000110001111011000011011112221212222212111212112221222111221211112221221212112112111111222221211111111111111111111111", "positions_angstrom": [[8.967, 6.445, 8.207], [8.746, 0.974, 13.103], [1.084, 3.477, 12.052], [5.122, 6.699, 9.784], [9.405, 0.626, 8.093], [10.122, 4.154, 12.504], [9.178, 4.929, 10.304], [9.169, 3.607, 6.338], [5.308, 5.463, 5.379], [0.458, 6.521, 11.531], [8.083, 8.912, 12.552], [7.631, 7.491, 11.922], [3.707, 7.682, 11.62], [7.286, 8.563, 7.97], [1.901, 3.538, 7.62], [10.174, 0.711, 12.268], [7.274, 0.569, 9.791], [2.005, 4.328, 9.052], [8.857, 0.122, 9.517], [2.989, 9.557, 9.874], [4.008, 9.13, 7.459], [3.581, 4.732, 9.185], [6.119, 5.39, 7.812], [0.86, 5.498, 8.88], [5.274, 10.032, 11.133], [2.356, 2.752, 15.231], [3.455, 10.267, 8.455], [5.426, 2.255, 11.056], [3.8, 9.375, 11.315], [6.698, 5.622, 6.26], [3.082, 10.198, 5.298], [9.774, 0.74, 10.703], [2.336, 0.606, 7.631], [8.04, 10.04, 13.749], [7.866, 4.524, 5.913], [0.807, 1.92, 12.511], [9.377, 0.523, 6.466], [7.292, 7.122, 5.904], [1.704, 3.716, 6.017], [3.676, 7.601, 5.164], [1.979, 0.696, 6.036], [0.388, 9.945, 12.906], [6.095, 7.143, 12.289], [3.804, 6.419, 7.344], [4.608, 0.813, 8.978], [3.142, 3.79, 14.276], [4.78, 4.937, 11.724], [8.884, 2.026, 6.014], [8.414, 7.812, 8.881], [9.402, 3.874, 7.923], [4.685, 5.792, 8.535], [0.396, 0.261, 5.888], [1.536, 3.576, 10.474], [2.147, 4.194, 13.021], [2.661, 4.949, 5.454], [9.754, 5.168, 8.828], [0.123, 4.007, 5.656], [8.541, 6.284, 12.547], [5.383, 3.448, 12.229], [1.843, 7.273, 14.401], [7.752, 7.386, 10.318], [7.172, 8.71, 6.336], [9.719, 5.561, 11.699], [6.842, 3.601, 12.824], [8.358, 9.813, 5.968], [4.127, 9.036, 5.843], [3.829, 6.07, 5.761], [2.122, 2.226, 5.46], [4.904, 6.527, 11.382], [5.695, 0.848, 10.23], [5.762, 9.239, 5.67], [9.329, 9.045, 9.408], [7.885, 2.316, 16.116], [7.48, 3.079, 18.241], [4.365, 3.043, 13.472], [3.892, 9.306, 22.301], [0.391, 5.425, 23.781], [2.139, 1.47, 23.405], [3.809, 8.197, 18.562], [7.388, 4.062, 22.311], [5.657, 5.633, 19.726], [2.141, 6.722, 23.409], [9.13, 5.472, 21.83], [7.392, 7.87, 23.836], [9.128, 0.222, 21.818], [0.39, 7.868, 23.832], [3.832, 9.504, 20.2], [0.39, 4.059, 22.307], [7.272, 9.557, 20.069], [0.245, 7.38, 16.606], [9.573, 2.282, 18.058], [5.643, 8.192, 22.021], [5.642, 4.455, 17.944], [2.139, 5.471, 21.826], [4.759, 8.046, 15.95], [9.031, 6.188, 16.538], [7.388, 2.617, 23.834], [7.39, 9.308, 22.302], [9.137, 2.946, 22.018], [9.177, 5.797, 19.789], [9.139, 8.192, 22.018], [0.389, 9.307, 22.303], [7.384, 0.175, 23.776], [0.319, 4.484, 20.196], [7.182, 8.316, 18.423], [0.368, 9.595, 20.172], [9.136, 1.471, 23.404], [5.638, 2.945, 22.02], [2.211, 0.418, 19.681], [5.641, 5.474, 21.828], [2.364, 1.664, 17.935], [7.277, 10.114, 17.065], [0.887, 2.834, 17.082], [3.953, 1.546, 19.951], [3.892, 0.172, 23.774], [2.142, 2.942, 22.015], [0.39, 2.615, 23.827], [9.514, 0.782, 19.763], [5.637, 0.222, 21.816], [3.89, 7.867, 23.832], [7.359, 4.238, 20.093], [2.14, 8.192, 22.017], [7.306, 6.806, 19.977], [5.642, 6.721, 23.414], [2.977, 9.913, 12.569], [3.941, 2.942, 18.499], [5.638, 1.468, 23.404], [0.365, 4.714, 16.111], [3.943, 4.212, 20.11], [0.382, 0.175, 23.774], [5.759, 0.489, 19.649], [3.566, 5.086, 15.192], [2.112, 5.486, 19.634], [9.05, 7.473, 18.452], [5.253, 9.626, 18.166], [0.686, 1.658, 20.064], [7.387, 5.425, 23.792], [9.139, 6.722, 23.414], [3.887, 2.614, 23.834], [3.89, 4.059, 22.308], [2.137, 0.22, 21.822], [2.245, 4.146, 18.062], [3.89, 5.424, 23.783], [5.559, 7.061, 18.229], [8.967, 0.597, 16.42], [3.798, 6.746, 19.988], [7.808, 5.135, 15.326], [5.69, 1.941, 18.118], [8.344, 3.394, 14.225], [0.274, 1.348, 15.767], [2.175, 0.621, 14.485], [2.668, 6.661, 17.722], [7.446, 7.384, 16.529], [9.01, 9.691, 14.98], [8.694, 4.891, 18.009], [1.836, 6.176, 15.983], [1.491, 8.061, 12.591], [0.353, 8.442, 18.388], [3.89, 0.318, 15.562], [5.538, 9.876, 15.944], [5.676, 6.125, 16.148], [9.728, 10.133, 18.028], [2.128, 9.368, 18.203], [6.536, 10.329, 14.224], [0.61, 6.852, 19.607], [7.596, 1.597, 19.65]]}, "structure_after_r2SCAN": {"cell_angstrom": [10.5, 10.5, 29.0], "elements": "O O Si O O O O Si O O O Si O O O Si O Si Si O O O O O O O Si O Si Si O O O Si O O Si O Si O Si O O O O Si O O Si O Si O O O O Si O O Si O O Si Si O O Si Si O Si Si O O O Hf O Hf O Hf Hf Hf Hf Hf O O O O O Hf O O O O O O O Hf O Hf O Hf O Hf O O Hf O Hf O Hf O O O Hf O O O O Hf O O O O O Hf O Hf Hf O O O Hf O Hf O O O O Hf O Hf O O O O Sn O O O Dy O Dy O O O O Sn Dy Sn O Sn Dy O O O O O", "tags": "0111011001111001111101001101100101010000011001100000110001111011000011011112221212222212111212112221222111221211112221221212112112111111222221211111111111111111111111", "positions_angstrom": [[8.967, 6.445, 8.207], [8.837, 0.87, 13.002], [1.155, 3.391, 11.982], [5.15, 6.704, 9.76], [9.405, 0.626, 8.093], [10.233, 4.12, 12.462], [9.18, 4.876, 10.293], [9.169, 3.607, 6.338], [5.308, 5.463, 5.379], [0.509, 6.453, 11.415], [8.176, 8.879, 12.32], [7.689, 7.422, 11.859], [3.785, 7.655, 11.582], [7.286, 8.563, 7.97], [1.901, 3.538, 7.62], [10.274, 0.629, 12.183], [7.308, 0.53, 9.747], [2.006, 4.33, 9.04], [8.883, 0.1, 9.507], [3.014, 9.533, 9.865], [4.008, 9.13, 7.459], [3.578, 4.744, 9.181], [6.119, 5.39, 7.812], [0.86, 5.498, 8.88], [5.337, 9.997, 11.072], [2.543, 2.525, 15.028], [3.455, 10.267, 8.455], [5.504, 2.247, 10.918], [3.873, 9.343, 11.278], [6.698, 5.622, 6.26], [3.082, 10.198, 5.298], [9.841, 0.734, 10.633], [2.336, 0.606, 7.631], [8.13, 9.917, 13.58], [7.866, 4.524, 5.913], [0.858, 1.853, 12.434], [9.377, 0.523, 6.466], [7.292, 7.122, 5.904], [1.704, 3.716, 6.017], [3.676, 7.601, 5.164], [1.979, 0.696, 6.036], [0.485, 9.836, 12.74], [6.164, 7.095, 12.283], [3.804, 6.419, 7.344], [4.608, 0.813, 8.978], [3.309, 3.588, 14.102], [4.889, 4.904, 11.665], [8.884, 2.026, 6.014], [8.414, 7.812, 8.881], [9.402, 3.874, 7.923], [4.685, 5.792, 8.535], [0.396, 0.261, 5.888], [1.544, 3.51, 10.398], [2.301, 4.043, 12.884], [2.661, 4.949, 5.454], [9.754, 5.168, 8.828], [0.123, 4.007, 5.656], [8.628, 6.261, 12.513], [5.54, 3.408, 12.095], [2.047, 7.03, 14.138], [7.737, 7.3, 10.261], [7.172, 8.71, 6.336], [9.78, 5.505, 11.663], [7.028, 3.547, 12.595], [8.358, 9.813, 5.968], [4.127, 9.036, 5.843], [3.829, 6.07, 5.761], [2.122, 2.226, 5.46], [4.976, 6.499, 11.36], [5.742, 0.816, 10.175], [5.762, 9.239, 5.67], [9.343, 9.02, 9.409], [8.0, 2.046, 15.844], [7.594, 2.756, 17.939], [4.572, 2.918, 13.326], [4.052, 8.888, 21.95], [0.55, 5.007, 23.43], [2.299, 1.052, 23.054], [3.965, 7.84, 18.233], [7.548, 3.644, 21.96], [5.812, 5.265, 19.392], [2.3, 6.304, 23.058], [9.29, 5.054, 21.479], [7.552, 7.452, 23.485], [9.288, -0.196, 21.467], [0.55, 7.45, 23.481], [3.938, 9.104, 19.864], [0.55, 3.641, 21.956], [7.482, 9.219, 19.747], [0.377, 7.112, 16.255], [9.672, 1.932, 17.784], [5.803, 7.774, 21.67], [5.81, 4.119, 17.597], [2.299, 5.053, 21.475], [4.877, 7.789, 15.716], [9.166, 5.908, 16.245], [7.547, 2.199, 23.483], [7.549, 8.89, 21.95], [9.296, 2.528, 21.667], [9.36, 5.448, 19.462], [9.299, 7.774, 21.666], [0.549, 8.889, 21.952], [7.544, -0.243, 23.425], [0.483, 4.098, 19.814], [7.344, 7.963, 18.13], [0.522, 9.199, 19.835], [9.296, 1.054, 23.053], [5.798, 2.528, 21.669], [2.35, 0.049, 19.35], [5.801, 5.056, 21.477], [2.431, 1.348, 17.624], [7.443, 9.851, 16.844], [0.97, 2.584, 16.875], [4.096, 1.155, 19.579], [4.051, -0.246, 23.423], [2.301, 2.525, 21.664], [0.55, 2.197, 23.476], [9.633, 0.397, 19.467], [5.797, -0.195, 21.465], [4.05, 7.449, 23.481], [7.501, 3.874, 19.755], [2.3, 7.774, 21.666], [7.472, 6.443, 19.646], [5.801, 6.303, 23.063], [3.073, 9.87, 12.538], [4.075, 2.56, 18.138], [5.798, 1.05, 23.053], [0.478, 4.443, 15.798], [4.1, 3.819, 19.749], [0.542, -0.243, 23.423], [5.946, 0.157, 19.336], [3.718, 4.882, 15.002], [2.281, 5.133, 19.305], [9.22, 7.13, 18.127], [5.433, 9.265, 17.906], [0.808, 1.261, 19.764], [7.547, 5.007, 23.441], [9.299, 6.305, 23.062], [4.047, 2.197, 23.483], [4.05, 3.641, 21.957], [2.297, -0.198, 21.47], [2.419, 3.84, 17.704], [4.05, 5.007, 23.432], [5.72, 6.713, 17.919], [9.112, 0.353, 16.2], [3.966, 6.368, 19.655], [7.885, 4.869, 15.081], [5.837, 1.595, 17.792], [8.495, 3.148, 14.029], [0.39, 1.149, 15.508], [2.33, 0.404, 14.455], [2.776, 6.346, 17.425], [7.597, 7.133, 16.215], [9.128, 9.475, 14.745], [8.858, 4.562, 17.681], [1.956, 5.897, 15.692], [1.577, 7.972, 12.439], [0.52, 8.104, 18.059], [4.088, 0.145, 15.472], [5.689, 9.61, 15.76], [5.829, 5.836, 15.858], [9.93, 9.806, 17.71], [2.285, 9.035, 17.836], [6.625, 10.158, 14.044], [0.765, 6.488, 19.261], [7.73, 1.259, 19.35]]}, "notes_on_the_results": {"known_limit": "Where our DFT code holds a lanthanide's 4f shell in the core, it uses pslibrary's PAW files with an added f projector. That projector was set by agreement with VASP, so a repeat in VASP isn't wholly independent. "}, "run_times": ["melt and quench of 2 cells with the learned potential PET-MAD, 64 runs (166 atoms): 2,540 to 7,335 s each on 4 vCPUs (AMD EPYC, Intel Xeon).", "r²SCAN relaxation in our DFT code, 127 runs (166 atoms): 110 to 2,167 s each on 16 vCPUs (AMD EPYC, Intel Xeon).", "HSE06 single point in our DFT code, 3 runs (166 atoms): 571 to 743 s each on 16 vCPUs (AMD EPYC)."]}